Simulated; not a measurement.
{"material": "amorphous Hf₀.₇Be₀.₃O₁.₇ on 4H-SiC", "family": "amorphous insulators on GaN and silicon carbide", "design": {"channel": "4H-SiC", "host": "Hf", "guest": "Be", "share": 0.3, "nitrogen": 0}, "what": "one cell of amorphous Hf₀.₇Be₀.₃O₁.₇", "formula": "Be12Hf28O68", "method": "Quenched from the melt with the learned potential PET-MAD, which also gave the vibrations, and relaxed with its cell in r²SCAN (our DFT code). The gap with vibrations is from one snapshot, so its difference from the gap at rest is noisy. A gap is at Γ. It passes over one filled level for every 20 anions, and up to as many empty ones that are spread over fewer than ten atoms. The optical permittivity is from r²SCAN in VASP.", "check_against_measurements": {"summary": "Barriers for holes were compared with 18 photoemission values from three groups, mostly of simple oxides on GaN. A change of insulator within one group's values was 0.63 eV off, against 1.03 eV for predicting no change, but among the metal oxides alone it was hardly better than predicting no change. Barriers for electrons failed the same check (1.6 eV off, no better than no change), and oxynitrides, the interface's own dipole and the other properties are unchecked.", "properties": {"barrier for holes": {"bar": "missed, with an error in a change of 0.63 eV, where 0.5 was allowed and predicting no change gives 1.03", "least_change_taken_as_resolved": "0.65 eV"}}, "failed": {"barrier for electrons": "an error in a change of 1.63 eV, against a bar of 0.50 and 1.60 for predicting no change"}}, "known_limit": "Against 12 measured cases on GaN and SiC, ten of this method's conduction edges were within about 0.8 eV, as often high as low. MgO's was about 3 eV too low, and that of an oxide of Al and Ti 1.5 eV too high. So a change in the barrier for electrons between insulators was no better than predicting none.", "caveats": ["By our own rule, a cell is partly crystallised if its cations' strongest Bragg peak is over half a perfect crystal's. Glassy ones have 0.15 to 0.4 of it, and some lie between.", "The hybrid's gaps of these glasses can miss those of real films by about 2 eV either way. Silica's is 9.9 eV against a measured 8.9 (Afanas'ev and Stesmans, 2000), and MgO's barriers on GaN are 2.3 eV for holes and 0.1 for electrons, against a measured 1.2 and 2.8 (Supardan and colleagues, 2019)."], "quench_ps": 14.4, "partly_crystallised": false, "density_g_cm3": 8.039, "optical_permittivity_zz": 3.858, "gap_ev": {"r2scan": 4.657, "hse06": 5.779, "dielectric_dependent_pbe0": 6.626, "dielectric_dependent_pbe0_with_vibrations": 6.418}, "cations": {"Be": {"anions_around": 3.667, "median_bond_angstrom": 1.621}, "Hf": {"anions_around": 6.429, "median_bond_angstrom": 2.104}}, "largest_force_left_ev_angstrom": 0.276, "structure_from_learned_potential": {"lattice_angstrom": [[10.839, 0.0, 0.0], [0.0, 10.839, 0.0], [0.0, 0.0, 10.839]], "sites_fractional": [["O", 0.4222, 0.4905, 0.5542], ["Be", 0.6499, 0.8125, 0.8687], ["O", 0.8779, 0.4753, 0.6142], ["O", 0.6071, 0.1908, 0.8818], ["Hf", 0.353, 0.8884, 0.9584], ["Be", 0.4606, 0.5948, 0.6606], ["O", 0.4018, 0.0497, 0.5804], ["O", 0.1587, 0.4397, 0.561], ["Be", 0.3232, 0.6459, 0.1315], ["O", 0.8702, 0.9383, 0.2475], ["O", 0.3105, 0.7934, 0.1515], ["Hf", 0.9047, 0.7833, 0.3631], ["Hf", 0.7502, 0.0981, 0.9177], ["O", 0.5704, 0.0059, 0.2674], ["O", 0.9368, 0.9002, 0.729], ["O", 0.9391, 0.7049, 0.0766], ["Hf", 0.0278, 0.1025, 0.4339], ["Hf", 0.5529, 0.181, 0.5961], ["O", 0.021, 0.1011, 0.6246], ["O", 0.2017, 0.7836, 0.9218], ["O", 0.8366, 0.1031, 0.75], ["O", 0.047, 0.6618, 0.5056], ["O", 0.9928, 0.4366, 0.9822], ["O", 0.4084, 0.6497, 0.0049], ["O", 0.5412, 0.2172, 0.1759], ["Hf", 0.2456, 0.5959, 0.8973], ["Hf", 0.1112, 0.2588, 0.8734], ["O", 0.6675, 0.7999, 0.7026], ["O", 0.8759, 0.1783, 0.2643], ["O", 0.2309, 0.2294, 0.7277], ["O", 0.9767, 0.3171, 0.7624], ["O", 0.1225, 0.2112, 0.0534], ["O", 0.0882, 0.0748, 0.8352], ["Hf", 0.267, 0.1397, 0.1581], ["Hf", 0.9246, 0.494, 0.8108], ["Hf", 0.7396, 0.0517, 0.3309], ["O", 0.0805, 0.7821, 0.2724], ["O", 0.3583, 0.5366, 0.2248], ["O", 0.2211, 0.4131, 0.8633], ["O", 0.315, 0.9087, 0.4091], ["Hf", 0.2949, 0.4064, 0.6745], ["O", 0.0088, 0.916, 0.4497], ["Hf", 0.4167, 0.8994, 0.2609], ["Hf", 0.485, 0.3966, 0.1493], ["O", 0.2812, 0.6536, 0.41], ["O", 0.5949, 0.1761, 0.4186], ["O", 0.7445, 0.7382, 0.2471], ["O", 0.6117, 0.5399, 0.1246], ["Hf", 0.7207, 0.5324, 0.2838], ["Be", 0.8577, 0.3603, 0.012], ["O", 0.1084, 0.4529, 0.2808], ["Hf", 0.4504, 0.5927, 0.4073], ["Hf", 0.7859, 0.934, 0.62], ["Be", 0.5606, 0.6365, 0.0314], ["O", 0.5145, 0.7598, 0.3206], ["O", 0.3696, 0.1064, 0.3164], ["Hf", 0.7258, 0.6313, 0.6311], ["Hf", 0.0105, 0.472, 0.4573], ["O", 0.7092, 0.0354, 0.0975], ["Hf", 0.7945, 0.8385, 0.077], ["O", 0.9153, 0.5938, 0.3139], ["O", 0.465, 0.7277, 0.5901], ["Hf", 0.1077, 0.813, 0.0875], ["Hf", 0.5951, 0.37, 0.8247], ["O", 0.4586, 0.3038, 0.6994], ["O", 0.349, 0.5774, 0.7513], ["O", 0.8544, 0.7603, 0.5554], ["Hf", 0.9821, 0.099, 0.1219], ["Be", 0.2458, 0.4403, 0.2369], ["O", 0.661, 0.7301, 0.9919], ["O", 0.9627, 0.9354, 0.0366], ["Be", 0.5674, 0.076, 0.127], ["O", 0.9895, 0.2836, 0.4743], ["O", 0.081, 0.6093, 0.7929], ["O", 0.772, 0.4124, 0.8963], ["Hf", 0.4791, 0.888, 0.6793], ["Be", 0.6528, 0.7699, 0.3643], ["Hf", 0.1767, 0.7903, 0.4444], ["Be", 0.5085, 0.1537, 0.306], ["Be", 0.3253, 0.0516, 0.4491], ["Hf", 0.2055, 0.054, 0.677], ["O", 0.5941, 0.5415, 0.7233], ["O", 0.8504, 0.6558, 0.7702], ["O", 0.8087, 0.3963, 0.3803], ["O", 0.4873, 0.4003, 0.9658], ["Be", 0.8481, 0.3196, 0.2714], ["O", 0.4299, 0.0157, 0.0856], ["O", 0.3302, 0.966, 0.7921], ["Hf", 0.8727, 0.2525, 0.6202], ["O", 0.2009, 0.1033, 0.4926], ["O", 0.1721, 0.6088, 0.0832], ["O", 0.7178, 0.8893, 0.4321], ["O", 0.1682, 0.8477, 0.6287], ["Be", 0.9726, 0.0406, 0.7518], ["O", 0.8444, 0.4108, 0.155], ["O", 0.1139, 0.1046, 0.2617], ["O", 0.2005, 0.9809, 0.0703], ["O", 0.8822, 0.2086, 0.0015], ["Hf", 0.0146, 0.7437, 0.6765], ["O", 0.8235, 0.0931, 0.4985], ["O", 0.5073, 0.8491, 0.8604], ["Hf", 0.003, 0.5375, 0.1462], ["O", 0.3059, 0.3225, 0.1796], ["O", 0.6187, 0.0184, 0.6581], ["O", 0.6947, 0.2871, 0.6549], ["O", 0.6651, 0.633, 0.4448], ["O", 0.7497, 0.9134, 0.9024], ["O", 0.5545, 0.449, 0.3258]]}, "structure_after_r2scan": {"lattice_angstrom": [[11.349, 0.103, -0.005], [0.103, 10.518, 0.049], [-0.005, 0.049, 10.72]], "sites_fractional": [["O", 0.4255, 0.4862, 0.5709], ["Be", 0.6604, 0.8239, 0.8697], ["O", 0.8315, 0.4747, 0.6303], ["O", 0.6177, 0.1902, 0.9141], ["Hf", 0.3717, 0.87, 0.9572], ["Be", 0.4561, 0.5929, 0.6773], ["O", 0.4081, 0.0497, 0.5736], ["O", 0.1903, 0.4118, 0.5627], ["Be", 0.3735, 0.674, 0.1397], ["O", 0.8554, 0.9143, 0.2488], ["O", 0.3013, 0.7968, 0.1587], ["Hf", 0.9082, 0.7601, 0.3598], ["Hf", 0.7694, 0.1086, 0.9182], ["O", 0.5695, 0.0073, 0.2294], ["O", 0.9236, 0.9123, 0.7073], ["O", 0.9435, 0.6956, 0.0791], ["Hf", 0.0293, 0.1097, 0.4305], ["Hf", 0.5482, 0.1881, 0.585], ["O", 0.0187, 0.12, 0.615], ["O", 0.2087, 0.7833, 0.9359], ["O", 0.8341, 0.1204, 0.7407], ["O", 0.041, 0.6564, 0.5053], ["O", 0.9876, 0.4356, 0.9761], ["O", 0.4571, 0.7012, 0.031], ["O", 0.5347, 0.2283, 0.1715], ["Hf", 0.2077, 0.5919, 0.886], ["Hf", 0.0973, 0.2525, 0.8604], ["O", 0.6665, 0.8078, 0.7047], ["O", 0.8959, 0.1587, 0.2723], ["O", 0.233, 0.2123, 0.7364], ["O", 0.9735, 0.3299, 0.7433], ["O", 0.1365, 0.1997, 0.0351], ["O", 0.0765, 0.0613, 0.8235], ["Hf", 0.2627, 0.1591, 0.1642], ["Hf", 0.9038, 0.494, 0.8132], ["Hf", 0.7379, 0.0496, 0.321], ["O", 0.078, 0.7428, 0.2739], ["O", 0.3633, 0.5543, 0.2169], ["O", 0.2089, 0.4043, 0.8599], ["O", 0.3163, 0.8966, 0.4064], ["Hf", 0.3086, 0.3915, 0.6947], ["O", 0.015, 0.9154, 0.4242], ["Hf", 0.4146, 0.9091, 0.2541], ["Hf", 0.4816, 0.4098, 0.1491], ["O", 0.2669, 0.6349, 0.4278], ["O", 0.5928, 0.1622, 0.4073], ["O", 0.746, 0.7196, 0.2586], ["O", 0.6255, 0.5322, 0.1316], ["Hf", 0.7095, 0.5151, 0.3016], ["Be", 0.8711, 0.3509, 0.015], ["O", 0.1286, 0.4558, 0.2706], ["Hf", 0.44, 0.5986, 0.4215], ["Hf", 0.7721, 0.9442, 0.6096], ["Be", 0.5894, 0.6457, 0.0434], ["O", 0.5103, 0.7601, 0.3174], ["O", 0.3744, 0.1045, 0.3184], ["Hf", 0.7134, 0.6301, 0.6347], ["Hf", 0.0744, 0.4724, 0.445], ["O", 0.7345, 0.0747, 0.1094], ["Hf", 0.8108, 0.8305, 0.0771], ["O", 0.914, 0.5636, 0.3229], ["O", 0.463, 0.7261, 0.5968], ["Hf", 0.1111, 0.8097, 0.0987], ["Hf", 0.5975, 0.3664, 0.8334], ["O", 0.4617, 0.2896, 0.7208], ["O", 0.3431, 0.5772, 0.7698], ["O", 0.8448, 0.7619, 0.5428], ["Hf", 0.0039, 0.0982, 0.1248], ["Be", 0.2432, 0.4781, 0.1841], ["O", 0.6844, 0.7277, 0.9869], ["O", 0.9664, 0.9309, 0.0392], ["Be", 0.6015, 0.1102, 0.1188], ["O", 0.9798, 0.3123, 0.4589], ["O", 0.0625, 0.6086, 0.7856], ["O", 0.772, 0.399, 0.9045], ["Hf", 0.4848, 0.895, 0.6791], ["Be", 0.647, 0.767, 0.3633], ["Hf", 0.1734, 0.7921, 0.4416], ["Be", 0.5083, 0.1461, 0.2954], ["Be", 0.3249, 0.0443, 0.4516], ["Hf", 0.1975, 0.036, 0.6802], ["O", 0.5883, 0.5457, 0.7352], ["O", 0.8458, 0.6674, 0.7675], ["O", 0.7655, 0.3516, 0.3756], ["O", 0.4909, 0.4235, 0.9639], ["Be", 0.8573, 0.3032, 0.2844], ["O", 0.3782, 0.0166, 0.0763], ["O", 0.3302, 0.9363, 0.7795], ["Hf", 0.8559, 0.2735, 0.6028], ["O", 0.1986, 0.0817, 0.4938], ["O", 0.171, 0.5749, 0.0747], ["O", 0.6906, 0.8985, 0.4323], ["O", 0.149, 0.842, 0.6266], ["Be", 0.9638, 0.0519, 0.7325], ["O", 0.8658, 0.3894, 0.1614], ["O", 0.1194, 0.1692, 0.2727], ["O", 0.154, 0.9821, 0.1484], ["O", 0.9125, 0.2042, 0.988], ["Hf", 0.993, 0.7459, 0.6674], ["O", 0.8227, 0.0959, 0.4903], ["O", 0.5255, 0.8748, 0.8654], ["Hf", 0.9995, 0.5252, 0.151], ["O", 0.3079, 0.341, 0.1531], ["O", 0.6167, 0.0326, 0.6608], ["O", 0.6813, 0.2881, 0.6513], ["O", 0.6539, 0.6291, 0.4533], ["O", 0.7597, 0.9226, 0.9092], ["O", 0.5377, 0.4556, 0.3342]]}, "run_times": ["r²SCAN and HSE06 on the channel's crystal in our DFT code (8 atoms): 8 s on 16 vCPUs (Intel Xeon).", "melt, quench and vibrations of the glass with PET-MAD, 6 runs (108 atoms): 2,581 to 4,138 s each on 4 vCPUs (AMD EPYC).", "r²SCAN relaxation of the glass in our DFT code, 6 runs (108 atoms): 266 to 972 s each on 16 vCPUs (Intel Xeon).", "levels of the glass in our DFT code, once with HSE06 and twice with dielectric-dependent PBE0, 6 runs (108 atoms): 531 to 911 s each on 16 vCPUs (Intel Xeon).", "melt and quench of the insulator on the channel with PET-MAD, 10 runs (280 atoms): 1,259 to 2,090 s each on 16 vCPUs (AMD EPYC).", "r²SCAN relaxation of the stack in our DFT code, 10 runs (376 atoms): 280 to 562 s each on 16 vCPUs (Intel Xeon)."]}